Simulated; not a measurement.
{"formula": "C17H18N4S", "space_group": "P-1", "property": "orbital make-up of the electronic states", "method": {"name": "r²SCAN+rVV10, with Löwdin's projections of the states", "program": "our DFT code", "known_error": "In our tests on 61 crystals, our DFT code and VASP agreed within 0.05 eV on a centre and 1 point on a share nine times in ten, but another choice of orbitals often changes a share by 10 to 60% of itself, and typically moves a centre by 0.1 eV, or by 0.3 for an early metal's d and 0.7 for a metal's p."}, "notes": ["Our DFT code projects the states on free atoms' orbitals, made orthogonal by Löwdin's method, and our own script averages over energy, so counts and shares are approximate.", "A shell's centre is the mean energy of the middle 80% of its filled states, over all its element's atoms, and its marks are the means around their 10% and 90% points. Its count includes its share of the bonds, so a formally empty shell has one too.", "Energies are from the valence-band top, and states are counted down to −12 eV. A shell may have gaps between its marks, so its centre is a mean and needn't be a level. Weight in a distant band can pull a mark far out, and the centre too.", "The shares of the highest filled and the lowest empty state are means over any states that are degenerate with them. Those within 0.3 eV can differ, since a flatter band nearby can outweigh that state.", "The rest of the states lies in shells that aren't named, such as most elements' outer s, or in no orbital, as between the atoms.", "The remaining notes are on the crystal's structure and ground state.", "In a crystal of molecules, the gap in r²SCAN+rVV10 was typically 35 to 45% narrower than by G₀W₀ in our tests."], "caution": "Some of these results are doubtful; see the notes after them.", "structure": {"cell": {"a": 7.233, "b": 8.432, "c": 12.941, "alpha": 78.06, "beta": 80.36, "gamma": 88.03}, "sites": [["C", "2i", 0.0014, 0.4674, 0.1646], ["C", "2i", 0.0275, 0.4153, 0.3516], ["C", "2i", 0.0217, 0.4823, 0.7384], ["C", "2i", 0.0751, 0.3143, 0.158], ["C", "2i", 0.1018, 0.2612, 0.3461], ["C", "2i", 0.1288, 0.2131, 0.5443], ["C", "2i", 0.125, 0.2121, 0.2473], ["C", "2i", 0.1588, 0.1547, 0.441], ["C", "2i", 0.26, 0.9751, 0.0146], ["C", "2i", 0.2691, 0.8075, 0.0437], ["C", "2i", 0.3099, 0.0509, 0.9077], ["C", "2i", 0.3242, 0.7156, 0.9661], ["C", "2i", 0.3668, 0.9601, 0.8302], ["C", "2i", 0.3718, 0.7902, 0.8581], ["C", "2i", 0.3699, 0.7723, 0.5024], ["C", "2i", 0.4165, 0.6944, 0.7741], ["C", "2i", 0.4835, 0.5233, 0.7974], ["H", "2i", -0.0087, 0.5433, 0.5736], ["H", "2i", -0.0172, 0.2498, 0.5642], ["H", "2i", 0.0375, 0.4529, 0.9057], ["H", "2i", 0.0779, 0.363, 0.7324], ["H", "2i", 0.0907, 0.2742, 0.0825], ["H", "2i", 0.1587, 0.1226, 0.6128], ["H", "2i", 0.1837, 0.0932, 0.243], ["H", "2i", 0.2183, 0.3183, 0.5374], ["H", "2i", 0.2189, 0.0457, 0.0756], ["H", "2i", 0.2336, 0.7479, 0.1271], ["H", "2i", 0.2849, 0.9478, 0.5822], ["H", "2i", 0.3091, 0.1822, 0.8847], ["H", "2i", 0.3242, 0.5846, 0.9902], ["H", "2i", 0.3717, 0.4852, 0.2426], ["H", "2i", 0.4124, 0.0202, 0.7477], ["H", "2i", 0.3987, 0.4443, 0.7669], ["H", "2i", 0.4733, 0.5774, 0.5992], ["H", "2i", 0.4803, 0.4764, 0.8824], ["N", "2i", 0.2344, 0.0187, 0.4252], ["N", "2i", 0.2933, 0.919, 0.5087], ["N", "2i", 0.3888, 0.7688, 0.6803], ["N", "2i", 0.4228, 0.6936, 0.596], ["S", "2i", 0.3968, 0.6903, 0.3934]], "relaxed_in": "r²SCAN+rVV10", "starting_structure": "a measured one from the Crystallography Open Database"}, "values": {"filled_shells": {"C 2p": {"electrons_per_atom": 2.8, "centre_eV": -5.0, "lower_mark_eV": -9.4, "upper_mark_eV": -1.4}, "H 1s": {"electrons_per_atom": 0.7, "centre_eV": -5.93, "lower_mark_eV": -10.1, "upper_mark_eV": -3.2}, "N 2p": {"electrons_per_atom": 3.4, "centre_eV": -5.46, "lower_mark_eV": -10.5, "upper_mark_eV": -0.7}, "S 3p": {"electrons_per_atom": 4.4, "centre_eV": -1.3, "lower_mark_eV": -4.9, "upper_mark_eV": -0.1}}, "shares_within_0.3_eV_of_the_valence_band_top_percent": {"S 3p": 39, "C 2p": 30, "N 2p": 28, "H 1s": 1, "the rest": 2}, "shares_within_0.3_eV_of_the_conduction_band_bottom_percent": {"C 2p": 70, "N 2p": 15, "S 3p": 7, "H 1s": 4, "the rest": 4}, "shares_of_the_highest_filled_state_percent": {"C 2p": 36, "N 2p": 34, "S 3p": 27, "H 1s": 1, "the rest": 1}, "shares_of_the_lowest_empty_state_percent": {"C 2p": 71, "N 2p": 15, "S 3p": 4, "H 1s": 4, "the rest": 5}}, "ground_state": {"method": "r²SCAN+rVV10", "program": "our DFT code", "energy_above_hull_meV_per_atom": 217, "magnetic_order": "none"}, "notes_on_the_results": {"notes": ["What a shell has below the lowest energy that is counted, as in the 2s bands of N, O and F, is left out, so its count can be short. That limit may run through a band here, so the marks and centres of H 1s and N 2p may depend on it.", "The remaining notes are on the crystal's structure and ground state.", "Its volume ends 8% smaller than in the measured structure from which it began. The calculation leaves out thermal and zero-point expansion."]}, "run_times": {"this_property": ["Our DFT code, r²SCAN+rVV10 single point with density of states (80 atoms, 36 k-points, 280-point k-mesh for the density of states): 5.5 min on 16 vCPUs (Intel Xeon)."]}}